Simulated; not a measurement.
{"formula": "Y2Hf2O5Se2", "space_group": "I4/mmm", "property": "effective masses", "method": {"name": "r²SCAN without spin–orbit coupling or phonons, as the bare bands' conductivity masses, averaged over each edge's carriers at 300 K", "program": "The DFT code and BoltzTraP2 26.3.1", "known_error": "In our tests against HSE06 with spin–orbit coupling, r²SCAN's mean masses were 8% off for the electrons of 12 semiconductors and 13% off for the holes of nine, which were mostly too light."}, "notes": ["A carrier's mass is the harmonic mean over directions.", "The distance to the next band is the least at one k-point, among the states within 0.1 eV of the edge.", "Values are capped at 50 mₑ. A heavier mass is only rough, and the interpolation's noise can make it far too light.", "Coordinates of k are in the reciprocal axes of the conventional cell.", "The remaining notes are on the crystal's structure and ground state.", "The gap in r²SCAN is typically 20 to 30% too narrow, by our tests.", "With spin–orbit coupling a gap in r²SCAN is usually too narrow, so it needn't be nearer the real one than the gap without."], "caution": "Some of these results are doubtful; see the notes after them.", "structure": {"cell": {"a": 3.944, "c": 24.362}, "sites": [["Y", "4e", 0, 0, 0.3343], ["Hf", "4e", 0, 0, 0.0796], ["O", "2a", 0, 0, 0], ["O", "8g", 0, 0.5, 0.1031], ["Se", "4e", 0, 0, 0.2065]], "relaxed_in": "r²SCAN", "starting_structure": "a calculated one, made by putting other elements into a structure from the Materials Project or the Crystallography Open Database and relaxing it with the learned potential PET-OMat"}, "values": {"electron_mass_mₑ": 0.73, "electron_masses_by_direction_mₑ": {"in the ab plane": 0.49, "along c": 48}, "electron_density_of_states_mass_mₑ": 1.5, "effective_density_of_conduction_states_at_300_K_per_cm3": 4.5e+19, "conduction_bottom_at": "Γ", "distance_to_the_next_conduction_band_eV": 0.01, "hole_mass_mₑ": 0.73, "hole_masses_by_direction_mₑ": {"in the ab plane": 0.49, "along c": "over 50"}, "hole_density_of_states_mass_mₑ": 2.2, "effective_density_of_valence_states_at_300_K_per_cm3": 8.4e+19, "valence_top_at": "Γ", "distance_to_the_next_valence_band_eV": 0.0}, "ground_state": {"method": "r²SCAN", "program": "dft", "energy_above_hull_meV_per_atom": 35, "magnetic_order": "none"}, "notes_on_the_results": {"notes": ["Holes, whose edge lies at Γ: 0.49 mₑ in the ab plane and over 8000 along c, with a harmonic mean of 0.73. Their density-of-states mass, with all bands and valleys, is 2.24 mₑ. Two bands meet at the edge.", "HSE06 puts the conduction bottom at zone-boundary point k = (0, 0, 1), so the electrons' masses may differ from these.", "HSE06 puts the valence top at zone-boundary point k = (0, 0, 1), so the holes' masses may differ from these."]}, "run_times": {"this_property": ["r²SCAN single point with band energies, 3 runs (11 atoms, 49 k-points): from 7 s (bands at 1 k-point) to 14 s (bands at 66 k-points) on 4 vCPUs (AMD EPYC), summing to 34 s.", "r²SCAN single point with band energies, 4 runs (11 atoms, 49 k-points): from 9 s (bands at 148 k-points) to 19 s (bands at 320 k-points) on 16 vCPUs (AMD EPYC), summing to 56 s.", "BoltzTraP2, band interpolation and Boltzmann transport (11 atoms, 6 bands, 400 irreducible k-points): 15 s on 4 vCPUs (AMD EPYC).", "Together these used 18 vCPU-minutes."]}}